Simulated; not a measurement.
{"formula": "Ti4Pd5", "space_group": "P6_3/mcm", "property": "orbital make-up of the electronic states", "method": {"name": "r²SCAN, with Löwdin's projections of the states", "program": "our DFT code", "known_error": "In our tests on 61 crystals, our DFT code and VASP agreed within 0.05 eV on a centre and 1 point on a share nine times in ten, but another choice of orbitals often changes a share by 10 to 60% of itself, and typically moves a centre by 0.1 eV, or by 0.3 for an early metal's d and 0.7 for a metal's p."}, "notes": ["Our DFT code projects the states on free atoms' orbitals, made orthogonal by Löwdin's method, and our own script averages over energy, so counts and shares are approximate.", "A shell's centre is the mean energy of the middle 80% of its filled states, over all its element's atoms, and its marks are the means around their 10% and 90% points. Its count includes its share of the bonds, so a formally empty shell has one too.", "Energies are from the Fermi level, and states are counted down to −12 eV, or −17 for Ti 3d. A shell may have gaps between its marks, so its centre is a mean and needn't be a level. Weight in a distant band can pull a mark far out, and the centre too.", "Densities of states are of both spins, and are converged to about 5%, except beside narrow peaks and in dips. Those at the Fermi level are averaged over about 0.1 eV, so beside a steep edge they take in its tail.", "The rest of the states lies in shells that aren't named, such as most elements' outer s, or in no orbital, as between the atoms. Most metals' empty p shells aren't projected on, so their neighbours' counts and shares take in part of that weight.", "The remaining notes are on the crystal's structure and ground state.", "r²SCAN can give a metal moments that are too large, or that the real one lacks, and can choose the wrong order."], "structure": {"cell": {"a": 7.716, "c": 5.425}, "sites": [["Ti", "2b", 0, 0, 0], ["Ti", "6g", 0.344, 0, 0.25], ["Pd", "4d", "1/3", "2/3", 0], ["Pd", "6g", 0.6766, 0, 0.25]], "relaxed_in": "r²SCAN", "starting_structure": "a calculated one from the Alexandria database"}, "values": {"filled_shells": {"Ti 3d": {"electrons_per_atom": 2.8, "centre_eV": -2.0, "lower_mark_eV": -4.9, "upper_mark_eV": -0.2}, "Pd 4d": {"electrons_per_atom": 9.2, "centre_eV": -3.81, "lower_mark_eV": -5.2, "upper_mark_eV": -2.1}}, "states_at_the_fermi_level_per_eV_per_atom": 0.84, "mean_states_per_eV_per_atom_in_ranges_from_the_fermi_level": {"−1.5 to 0 eV": 0.69, "−0.3 to 0 eV": 0.89, "0 to 0.3 eV": 0.89, "0 to 1.5 eV": 1.16}, "shares_at_the_fermi_level_percent": {"Ti 3d": 67, "Pd 4d": 14, "the rest": 19}, "states_at_the_fermi_level_per_eV_per_atom_of_its_element": {"Ti 3d": 1.28, "Pd 4d": 0.21}}, "ground_state": {"method": "r²SCAN", "program": "our DFT code", "energy_above_hull_meV_per_atom": 68, "magnetic_order": "antiferromagnetic"}, "notes_on_the_results": {"notes": ["Within 1.5 eV of the Fermi level the density of states, per eV and atom and averaged over about 0.1 eV, is highest (1.80) at the upper end of that range. Within 1.5 eV of the Fermi level it is lowest (0.43) at −0.85 eV."]}, "run_times": {"this_property": ["Our DFT code, r²SCAN single point with density of states (36 atoms, 105 k-points, 540-point k-mesh for the density of states, spin-polarised): 6.1 min on 16 vCPUs (Intel Xeon)."]}}